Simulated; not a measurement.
{"formula": "Ag12Sb4S13", "space_group": "I-43m", "property": "Mössbauer parameters", "of": {"nucleus": "121Sb"}, "method": {"name": "r²SCAN", "program": "dft", "known_error": "In our tests its isomer shifts missed 16 measured ones by 0.5 mm/s on average, and its quadrupole couplings missed 83 measured ones of various elements, three of them Sb's, by 10% in the median."}, "notes": ["The parameters are for atoms at rest. Velocities are for the γ ray of 37.13 keV. The coupling is eQVzz, for the ground level's tabulated quadrupole moment Q of −543 mb (Stone, IAEA, INDC(NDS)-0833, 2021).", "The isomer shift is against InSb, from the density at the nucleus by a straight line that is fitted to the measured shifts of 16 sites. In our tests that line put InSb itself at +0.47 mm/s, and not at zero. How well it ranks similar crystals hasn't been tested.", "Spin–orbit coupling is left out, which can move the gradients at and beside Sb. In our tests it moved some heavy elements' by next to nothing, and Bi's in Bi₂Se₃ by over half."], "structure": {"cell": {"a": 11.173}, "sites": [["Ag", "12d", 0.25, 0.5, 0], ["Ag", "12e", 0.221, 0, 0], ["Sb", "8c", 0.2369, 0.2369, 0.2369], ["S", "2a", 0, 0, 0], ["S", "24g", 0.1235, 0.1235, 0.6429]], "relaxed_in": "r²SCAN", "starting_structure": "a calculated one from the Open Quantum Materials Database"}, "values": {"sites": {"Sb": {"isomer_shift_mm_per_s": -3.05, "quadrupole_coupling_mm_per_s": 10.93, "Vzz_1e21_V_per_m2": -24.9, "asymmetry": 0, "Vzz_axis": "along ⟨111⟩"}}}, "ground_state": {"method": "r²SCAN", "program": "dft", "energy_above_hull_meV_per_atom": 36, "magnetic_order": "none"}, "notes_on_the_results": {"notes": ["By Löwdin's projections, Sb's valence shell holds 1.75 s and 2.56 p electrons, of which the p orbital along the axis of Vzz holds 1.07 electrons, and the two across it 0.74 each on average. These counts move charge from anions to cations, so they compare only between sites with like neighbours, and to about 0.03 electron. In our tests such counts followed large changes of a gradient, but not always those of about 10%. In a few test crystals an s electron was worth about −19 mm/s of shift, and a p electron +1.", "The remaining notes are on the crystal's structure and ground state.", "The ground state's Fermi level lies about 0.3 eV below a gap of about 1.7 eV, with 2 holes between them for every 29 atoms."]}, "run_times": {"this_property": ["r²SCAN single point with electric field gradients, 2 runs (29 atoms): 11 s (5×5×5 k-mesh) and 14 s (6×6×6 k-mesh) on 16 vCPUs (AMD EPYC).", "r²SCAN single point (29 atoms, 5×5×5 k-mesh): 39 s on 16 vCPUs (Intel Xeon).", "Together these used 17 vCPU-minutes."]}}